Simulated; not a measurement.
{"formula": "In2CrSnBr6", "space_group": "P-1", "property": "relaxed structure and formation energy", "method": {"name": "r²SCAN+U+rVV10 (U = 1 eV on Cr)", "program": "dft", "known_error": "On oxides and halides with a U in our tests, it missed measured formation enthalpies by 0.03 eV per atom and volumes by 2% on average. Its competing phases and elements may have used any of our builds. Put on one zero, their energies agreed within 0.13 meV per atom in nine of ten, but about one magnetic run in fifty ended in another state."}, "notes": ["A learned potential took the relaxation's first steps, and DFT finished it. No distortion of lower symmetry was looked for, except any that an order of spins or orbitals brings, so the crystal may be unstable against one.", "The values with spin–orbit coupling rest on a further run, with no atom moved and the spins started along c. All the others leave it out.", "The hull is built from a list of measured and predicted phases of these elements, in the same method. Most of those were relaxed by a learned potential and then loosely by DFT, which in a few left the potential's cell as it was.", "The energies of the metals with a U, and of O₂, F₂ and Cl₂, each have a shift that is fitted to measured formation enthalpies.", "A label such as In1 counts that element's sites, in the structure's order.", "Our list of phases has no other structure of this formula, so none was compared.", "In our tests on five chlorides and bromides, the gap in r²SCAN with a U was up to 1.5 eV too narrow.", "r²SCAN+U+rVV10 can choose the wrong magnetic order, or give one to a crystal that really has none.", "With a U, an order of the d orbitals can distort a crystal far more than it really does."], "caution": "Some of these results are doubtful; see the notes after them.", "structure": {"cell": {"a": 7.195, "b": 7.678, "c": 12.608, "alpha": 98.82, "beta": 95.38, "gamma": 113.06}, "sites": [["In", "2i", 0.0959, 0.281, 0.4109], ["In", "2i", 0.3729, 0.7806, 0.1419], ["Cr", "1a", 0, 0, 0], ["Cr", "1f", 0.5, 0, 0.5], ["Sn", "2i", 0.332, 0.523, 0.7834], ["Br", "2i", 0.0666, 0.6544, 0.3226], ["Br", "2i", 0.2132, 0.0937, 0.1852], ["Br", "2i", 0.2127, 0.3356, 0.9674], ["Br", "2i", 0.2573, 0.8229, 0.8875], ["Br", "2i", 0.2971, 0.1238, 0.6165], ["Br", "2i", 0.3939, 0.6964, 0.5789]], "relaxed_in": "r²SCAN+U+rVV10 (U = 1 eV on Cr)", "before_relaxation": {"source": "a calculated one from the Alexandria database", "space_group": "R-3", "cell": {"a": 7.864, "c": 18.717}, "sites": [["In", "6c", 0, 0, 0.2186], ["Cr", "3a", 0, 0, 0], ["Sn", "3b", 0, 0, 0.5], ["Br", "18f", 0.028, 0.4404, 0.7486]]}}, "values": {"formation_energy_eV_per_atom": -0.79, "energy_above_hull_meV_per_atom": 52, "band_gap_eV": 1.43, "gap_is_direct": false, "least_direct_gap_eV": 1.48, "density_g_per_cm3": 4.68, "volume_Å3_per_atom": 31.21, "magnetic_order": "ferromagnetic", "kind_of_order_is_decided_in_this_method": false, "net_moment_μB_per_formula_unit": 4.0, "formation_energy_with_spin_orbit_eV_per_atom": -0.781, "band_gap_with_spin_orbit_eV": 1.42, "dimensions_of_bonding": 3, "is_polar": false, "nearest_neighbours_Å": {"Cr–Br": 2.5, "Sn–Br": 2.74, "In–Br": 3.05}, "neighbours": {"In1": "8 Br at 3.22 to 3.69 Å [1 more Br at 4.12 Å]", "In2": "6 Br at 3.05 to 3.47 Å [1 more Br at 3.75 Å]", "Cr1": "6 Br (2 at 2.50, 2 at 2.55 and 2 at 3.03 Å) [CrBr₆ octahedron, uneven bonds, angles 85 to 95°]", "Cr2": "6 Br (2 at 2.50, 2 at 2.54 and 2 at 3.49 Å) [CrBr₄ square]", "Sn": "6 Br at 2.74 to 3.37 Å [1 more Br at 4.00 Å]", "Br1": "1 Sn at 2.74 Å, 3 In (1 at 3.30, 1 at 3.31 and 1 at 3.69 Å) and 1 Cr at 3.49 Å", "Br2": "1 Cr at 2.50 Å, 2 In at 3.05 and 3.32 Å and 1 Sn at 3.37 Å", "Br3": "1 Cr at 2.55 Å, 1 Sn at 2.93 Å (Cr–Br–Sn 139°) and 1 In at 3.46 Å", "Br4": "1 Sn at 2.74 Å, 1 Cr at 3.03 Å and 2 In at 3.27 and 3.33 Å", "Br5 and Br6": "1 Cr at 2.50 to 2.54 Å, 3 In at 3.22 to 3.61 Å and 1 Sn at 3.07 to 3.35 Å"}, "shortest_distances_of_other_pairs_Å": {"In–Sn": 3.87}, "lowest_mixture_of_other_formulas": [{"formula": "InBr3", "space_group": "C2/m", "share_of_atoms": 0.333, "formation_energy_eV_per_atom": -1.007, "structure_is_from": "the Materials Project"}, {"formula": "CrBr2", "space_group": "C2/m", "share_of_atoms": 0.3, "formation_energy_eV_per_atom": -0.964, "structure_is_from": "the Materials Project"}, {"formula": "In7Br9", "space_group": "Pa-3", "share_of_atoms": 0.267, "formation_energy_eV_per_atom": -0.812, "structure_is_from": "the Materials Project"}, {"formula": "Sn", "share_of_atoms": 0.1}], "energy_above_that_mixture_meV_per_atom": 52}, "notes_on_the_results": {"notes": ["The crystal's relaxation began in space group R-3 with 10 atoms in the primitive cell, and didn't keep that symmetry.", "Through its 8 Br, In1 shares faces with 1 In, 1 Cr and 1 Sn, edges with 2 In, 2 Cr and 2 Sn, and corners with 7 In, 1 Cr and 1 Sn. Through its 6 Br, In2 shares edges with 1 In, 2 Cr and 2 Sn, and corners with 5 In (In–Br–In 110 to 155°), 2 Cr and 2 Sn. Through its 6 Br, Cr1 shares edges with 2 In, and corners with 6 In and 6 Sn. Through its 6 Br, Cr2 shares faces with 2 In, edges with 6 In, and corners with 6 Sn. Through its 6 Br, Sn shares a face with 1 In, edges with 4 In, and corners with 3 In and 6 Cr.", "The formation energy is relative to fcc In, Cr's fitted energy, grey Sn and solid Br₂.", "The magnetic order is undecided, since the runs disagree on how the lowest states rank.", "Occupations of the d shells' natural orbitals, out of 1 for each spin, with U = 1 eV on Cr: Cr1, majority 0.99 × 3, 0.96, 0.34 and minority 0.19, 0.07, 0.06, 0.04 × 2; Cr2, majority 0.99 × 3, 0.96, 0.35 and minority 0.19, 0.06, 0.05, 0.04, 0.03.", "The electrons with a U may settle in several states, and this is the lowest that a search found in this cell. The orbitals with a U have less symmetry than the starting structure, and the atoms were free to follow.", "The band gap is indirect, from a point near k = (0.17, 0.43, −0.17) to a point near k = (−0.25, 0.28, 0.32). At their nearest, the two edges' k-points lie 0.29 Å⁻¹ apart. Both edges of the gap belong to the majority spin. The least direct gap within one spin lies at a point near k = (−0.28, 0.28, 0.28). Here k is in the reciprocal axes of the conventional cell."]}, "run_times": {"relaxation_and_ground_state": ["The learned potential PET-OMat, first guess at the structure, which DFT may not use (10 atoms): 10 s on 4 vCPUs (AMD EPYC).", "r²SCAN+U+rVV10 single point, 8 runs (10 atoms, spin-polarised): from 11 s (4×4×4 k-mesh, light settings) to 38 s (3×3×3 k-mesh) on 4 vCPUs (Intel Xeon), summing to 3.0 min.", "r²SCAN+U+rVV10 single point, 24 runs (spin-polarised): from 5 s (10 atoms, 36 k-points) to 50 s (20 atoms, 32 k-points, light settings) on 16 vCPUs, summing to 6.9 min.", "r²SCAN+U+rVV10 search for the lowest filling of the orbitals, 5 runs (spin-polarised, light settings): from 35 s (10 atoms, 12 k-points) to 3.4 min (10 atoms, 2×2×2 k-mesh) on 4 vCPUs (Intel Xeon), summing to 8.8 min.", "r²SCAN+U+rVV10 search for the lowest filling of the orbitals (20 atoms, 6 k-points, spin-polarised, light settings): 36 s on 16 vCPUs (Intel Xeon).", "r²SCAN+U+rVV10 relaxation, 3 runs (spin-polarised): from 2.5 min (10 atoms, 5×5×5 k-mesh, 10 steps) to 12 min (20 atoms, 32 k-points, 18 steps) on 16 vCPUs (Intel Xeon), summing to 19 min.", "r²SCAN+U+rVV10 single point, 4 runs (20 atoms, 32 k-points, spin-polarised, light settings): 18 to 62 s each on 16 vCPUs (Intel Xeon), summing to 2.5 min.", "r²SCAN+U+rVV10 single point (10 atoms, 50 k-points, spin-polarised, light settings): 34 s on 4 vCPUs (Intel Xeon).", "r²SCAN+U+rVV10 relaxation, 15 runs (spin-polarised): from 15 s (10 atoms, 4×4×4 k-mesh, 2 steps) to 4.5 min (20 atoms, 64 k-points, 12 steps) on 16 vCPUs (Intel Xeon), summing to 15 min.", "r²SCAN+U+rVV10 relaxation, unconverged (20 atoms, 32 k-points, spin-polarised, 30 steps): 34 min on 16 vCPUs (Intel Xeon).", "r²SCAN+U+rVV10 relaxation, 7 runs (spin-polarised): from 14 s (20 atoms, 18 k-points, 2 steps) to 76 s (20 atoms, 80 k-points, 2 steps) on 16 vCPUs (Intel Xeon), summing to 4.5 min.", "r²SCAN+U+rVV10 single point (10 atoms, 36 k-points, spin-polarised): 27 s on 4 vCPUs (Intel Xeon).", "r²SCAN+U+rVV10 single point, 23 runs (spin-polarised): from 10 s (10 atoms, 48 k-points, light settings) to 55 s (10 atoms, 192 k-points) on 16 vCPUs (Intel Xeon), summing to 7.8 min.", "r²SCAN+U+rVV10 single point with band energies, 4 runs (20 atoms, spin-polarised): from 51 s (80 k-points, bands at 39 k-points) to 2.4 min (80 k-points, bands at 97 k-points) on 16 vCPUs (Intel Xeon), summing to 6.4 min.", "r²SCAN+U+rVV10+SOC single point with band energies (20 atoms, 12 k-points, bands at 20 k-points): 5.8 min on 16 vCPUs (Intel Xeon).", "Together these used 28 vCPU-hours."]}}